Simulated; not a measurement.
{"formula": "MnTaWO6", "space_group": "P4_2nm", "property": "lattice thermal conductivity", "of": {"temperature_K": 600}, "method": {"name": "the phonons' Boltzmann equation with three-phonon, four-phonon and isotope scattering but none by spins, and wave-like tunnelling between branches, on forces from r²SCAN+U", "program": "The DFT code, phono3py 4.13 and FourPhonon 1.3, with our own scripts for the force constants", "known_error": "In our test of r²SCAN near 300 K on 7 crystals with such strongly damped phonons, it was typically a factor of 1.4 from the measured value, and mostly too low. None of those was a metal or a magnet, or held hydrogen."}, "notes": ["The crystal is taken as perfectly ordered, and any mixing of its elements on one kind of site, as in a solid solution, would usually lower the conductivity, and greatly if their masses differ widely.", "The conductivity is a mean over directions, for the perfect lattice as it is at 0 K, whether or not that survives to this temperature.", "The force constants were fitted to the forces in 40 randomly displaced supercells, with Born charges found by perturbation theory with PBEsol+U, on the crystal as relaxed in that, with a U of 3.9 eV on Mn and 6.2 eV on W.", "The forces are those of the antiferromagnetic state that was calculated, at 0 K. Heat that the spins carry is left out, and so is their scattering of phonons. That scattering would lower the lattice's part, above all where the spins are disordered. In our test at 300 K, MnF₂, MnO and MnTe, and NiO and Fe₂O₃ with a U, came out at 0.7 to 1.4 times their measured conductivities, but Cr₂O₃ at 3.4 times.", "The strongest bonds set the cubic forces' share, which says little of a loosely held atom.", "The carriers' medians are weighted by the heat that each mode carries, and that of the free path needn't be the product of the other two. These medians follow whichever modes still carry the heat, so more scattering can raise them.", "Branches are counted from the lowest at each wavevector.", "The phonons' mesh has 405 wavevectors, and a listed mode's share of the heat is that of all its equivalent wavevectors together. The modes nearest Γ also stand for the longer waves that the mesh misses, so their shares, and those of the lowest frequencies, depend on the mesh.", "Tunnelling between branches is in the conductivity, and is left out of the shares of the heat and of the medians.", "The heat capacity and the diffusivity too are the vibrations' alone.", "Wavevectors q are in the reciprocal axes of the conventional cell.", "The values leave out spin–orbit coupling.", "The remaining notes are on the crystal's structure and ground state.", "The gap in r²SCAN+U may be too narrow, but a U on Mo or W can also open a gap in a crystal that is really a metal.", "The magnetic orders were compared without spin–orbit coupling, which is strong on W, and can change which is lowest.", "r²SCAN+U can choose the wrong magnetic order, or give one to a crystal that really has none."], "caution": "Some of these results are doubtful; see the notes after them.", "structure": {"cell": {"a": 4.717, "c": 9.438}, "sites": [["Mn", "2a", 0, 0, 0], ["Ta", "2a", 0, 0, 0.3395], ["W", "2a", 0, 0, 0.6681], ["O", "4c", 0.1873, 0.1873, 0.5009], ["O", "4c", 0.2081, 0.2081, 0.8233], ["O", "4c", 0.2141, 0.2141, 0.1831]], "relaxed_in": "r²SCAN+U (U = 1.7 eV on Mn and 3 eV on W)", "starting_structure": "a calculated one from the Alexandria database"}, "values": {"conductivity_W_per_m_K": 3.4, "conductivity_by_axis_W_per_m_K": {"a": 3.6, "b": 3.6, "c": 3.0}, "isotopically_pure_conductivity_W_per_m_K": 3.4, "conductivity_in_100_nm_grains_W_per_m_K": 2.8, "conductivity_by_axis_within_one_100_nm_grain_W_per_m_K": {"a": 3.0, "b": 3.0, "c": 2.4}, "frequency_below_which_heat_is_carried_in_100_nm_grains_cm-1": {"50%": 82, "90%": 277}, "percent_of_heat_by_the_lowest_three_branches_in_100_nm_grains": 52, "lattice_thermal_diffusivity_mm2_per_s": 1.0, "isochoric_heat_capacity_MJ_per_m3_K": 3.29, "heat_carriers": {"median_free_path_nm": 15, "median_speed_km_per_s": 2.9, "median_lifetime_ps": 3.9, "percent_of_heat_capacity_that_carries_half_the_heat": 0.69}, "frequency_below_which_heat_is_carried_cm-1": {"50%": 62, "90%": 233}, "percent_of_heat_by_frequency_cm-1": {"0 to 50": 41, "50 to 100": 32, "100 to 150": 11, "150 to 200": 5, "200 to 250": 2, "250 to 300": 3, "300 to 350": 1, "over 350": 5}, "percent_of_heat_by_branch": {"1": 25, "2": 16, "3": 21, "4": 6, "5": 9, "6": 1, "7 to 54": 21}, "modes_that_carry_the_most_heat": [{"branch": 3, "at": "q = (1/9, 0, 0)", "equivalent_wavevectors": 4, "frequency_cm-1": 44, "speed_km_per_s": 5.4, "lifetime_ps": 14, "percent_of_heat": 5.9}, {"branch": 1, "at": "q = (1/9, 0, 1/5)", "equivalent_wavevectors": 8, "frequency_cm-1": 31, "speed_km_per_s": 2.8, "lifetime_ps": 30, "percent_of_heat": 5.4}, {"branch": 1, "at": "q = (1/9, 0, 0)", "equivalent_wavevectors": 4, "frequency_cm-1": 25, "speed_km_per_s": 3.0, "lifetime_ps": 40, "percent_of_heat": 5.1}, {"branch": 3, "at": "q = (1/9, 0, 1/5)", "equivalent_wavevectors": 8, "frequency_cm-1": 62, "speed_km_per_s": 5.6, "lifetime_ps": 5.5, "percent_of_heat": 4.0}, {"branch": 1, "at": "q = (0, 0, 1/5)", "equivalent_wavevectors": 2, "frequency_cm-1": 22, "speed_km_per_s": 3.0, "lifetime_ps": 47, "percent_of_heat": 2.7}, {"branch": 2, "at": "q = (0, 0, 1/5)", "equivalent_wavevectors": 2, "frequency_cm-1": 22, "speed_km_per_s": 3.0, "lifetime_ps": 47, "percent_of_heat": 2.7}, {"branch": 2, "at": "q = (1/9, 0, 1/5)", "equivalent_wavevectors": 8, "frequency_cm-1": 42, "speed_km_per_s": 4.0, "lifetime_ps": 7.3, "percent_of_heat": 2.6}, {"branch": 3, "at": "q = (0, 0, 1/5)", "equivalent_wavevectors": 2, "frequency_cm-1": 44, "speed_km_per_s": 6.1, "lifetime_ps": 11, "percent_of_heat": 2.5}], "heat_capacity_weighted_anharmonic_linewidth_percent_of_frequency": 5.7, "cubic_forces_at_classical_thermal_displacements_percent_of_harmonic": 21, "four_phonon_percent_of_heat_carrying_phonons_scattering": 13, "tunnelling_percent_of_conductivity": 22}, "ground_state": {"method": "r²SCAN+U", "program": "dft", "energy_above_hull_meV_per_atom": 28, "magnetic_order": "antiferromagnetic"}, "notes_on_the_results": {"notes": ["The conductivity would be 12% higher without four-phonon scattering, and unchanged in the relaxation-time approximation.", "Our own correction for the longest sound waves, which phono3py's mesh samples poorly, gives 12% of the conductivity.", "The grains' walls are taken to scatter every phonon. The conductivity in grains includes 0.75 W/(m K) of tunnelling, which was calculated again with the walls' scattering added to the modes' widths. The values by axis within one grain include tunnelling.", "Tunnelling isn't calculated again for the mean values without four-phonon scattering and with one isotope of each element, but is held at 0.75 W/(m K).", "By the fitted force constants, the lowest optical mode at Γ is 65 cm⁻¹, moving the atoms mostly perpendicular to c, with 58% of its kinetic energy on Ta and 36% on W; and the lowest mode of the waves that double the cell, at Z, is 47 cm⁻¹, moving the atoms mostly perpendicular to c, with 45% of its kinetic energy on Ta, 35% on W, 10% on O and 10% on Mn. A mode can be low because its atoms are heavy, so these shares needn't show which atom is held most loosely.", "At 600 K its phonons are strongly damped. Heat then also shifts their frequencies, which is left out, and can change the value by a third or more.", "A separate calculation of its harmonic spectrum, by frozen waves, found no imaginary mode at its own wavevectors.", "The remaining notes are on the crystal's structure and ground state.", "The ground state's band edges weren't searched for again with spin–orbit coupling, so its gap with that may be too wide."]}, "run_times": {"this_property": ["Drawing of randomly displaced supercells: 3 s on 4 vCPUs (AMD EPYC).", "r²SCAN+U single point, 44 runs (spin-polarised): from 61 s (144 atoms, 4 k-points) to 7.2 min (180 atoms, 12 k-points) on 16 vCPUs, summing to 1.9 h.", "PBEsol+U single point, 2 runs (36 atoms, 32 k-points, spin-polarised): 25 s each on 4 vCPUs (AMD EPYC).", "PBEsol+U single point (36 atoms, 100 k-points, spin-polarised): 14 s on 16 vCPUs (AMD EPYC).", "PBEsol+U search for the lowest filling of the orbitals (36 atoms, 9 k-points, spin-polarised, light settings): 90 s on 4 vCPUs (AMD EPYC).", "PBEsol+U relaxation (36 atoms, 32 k-points, spin-polarised, 5 steps): 19 s on 16 vCPUs (AMD EPYC).", "PBEsol+U single point with band energies, 4 runs (36 atoms, 100 k-points, spin-polarised): from 31 s (bands at 15 k-points) to 48 s (bands at 41 k-points) on 16 vCPUs (AMD EPYC), summing to 2.5 min.", "PBEsol+U DFPT permittivity and Born charges with their ground state (36 atoms, 32 k-points, further k-points of its own for the field's response, spin-polarised): 56 s on 16 vCPUs (AMD EPYC).", "phono3py and FourPhonon, phonon Boltzmann transport with three-phonon scattering and randomly sampled four-phonon processes, after a fit of force constants to given forces (18 atoms, 405 three-phonon q-points): 3.0 min on 16 vCPUs (AMD EPYC).", "Together these used 32 vCPU-hours."]}}